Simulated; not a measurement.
{"formula": "Nd2S3", "space_group": "Pnma", "property": "lattice thermal conductivity", "of": {"temperature_K": 600}, "method": {"name": "the phonons' Boltzmann equation with three-phonon, four-phonon and isotope scattering, and wave-like tunnelling between branches, on forces from r²SCAN", "program": "Our DFT code, phono3py 4.13 and FourPhonon 1.3, with our own scripts for the force constants", "known_error": "In our test of r²SCAN near 300 K on 7 crystals with such strongly damped phonons, it was typically a factor of 1.4 from the measured value, and mostly too low."}, "notes": ["The conductivity is a mean over directions, for the perfect lattice as it is at 0 K, whether or not that survives to this temperature.", "The force constants were fitted to the forces in 70 randomly displaced supercells, with Born charges found by perturbation theory in our DFT code with r²SCAN.", "The strongest bonds set the cubic forces' share, which says little of a loosely held atom.", "The carriers' medians are weighted by the heat that each mode carries, and that of the free path needn't be the product of the other two. These medians follow whichever modes still carry the heat, so more scattering can raise them.", "Branches are counted from the lowest at each wavevector.", "The phonons' mesh has 315 wavevectors, and a listed mode's share of the heat is that of all its equivalent wavevectors together. The modes nearest Γ also stand for the longer waves that the mesh misses, so their shares, and those of the lowest frequencies, depend on the mesh.", "Tunnelling between branches is in the conductivity, and is left out of the shares of the heat and of the medians.", "The 4f levels of Nd, which scatter phonons and hold heat in a real crystal, are left out.", "An element's sites are numbered in the order in which the structure lists them.", "Wavevectors q are in the reciprocal axes of the conventional cell.", "Our tests of these vibrations against measurement had no crystal with a partly filled 4f shell in the core.", "The remaining notes are on the crystal's structure and ground state.", "Nd is calculated as trivalent, with its 4f electrons held in the core, so their moment and levels are left out. Its PAW file is pslibrary's, regenerated with an added f projector that was set by agreement with VASP."], "caution": "Some of these results are doubtful; see the notes after them.", "values": {"conductivity_W_per_m_K": 1.4, "conductivity_by_axis_W_per_m_K": {"a": 1.3, "b": 1.9, "c": 1.1}, "isotopically_pure_conductivity_W_per_m_K": 1.4, "conductivity_in_100_nm_grains_W_per_m_K": 1.2, "conductivity_by_axis_within_one_100_nm_grain_W_per_m_K": {"a": 1.1, "b": 1.6, "c": 0.91}, "frequency_below_which_heat_is_carried_in_100_nm_grains_cm-1": {"50%": 58, "90%": 134}, "percent_of_heat_by_the_lowest_three_branches_in_100_nm_grains": 45, "lattice_thermal_diffusivity_mm2_per_s": 0.84, "isochoric_heat_capacity_MJ_per_m3_K": 1.7, "heat_carriers": {"median_free_path_nm": 11, "median_speed_km_per_s": 2.4, "median_lifetime_ps": 4.1, "percent_of_heat_capacity_that_carries_half_the_heat": 1.0}, "frequency_below_which_heat_is_carried_cm-1": {"50%": 49, "90%": 127}, "percent_of_heat_by_frequency_cm-1": {"0 to 20": 9, "20 to 40": 27, "40 to 60": 24, "60 to 80": 12, "80 to 100": 9, "100 to 120": 7, "120 to 140": 5, "140 to 160": 2, "over 160": 5}, "percent_of_heat_by_branch": {"1": 17, "2": 19, "3": 15, "4": 6, "5": 8, "6": 1, "7 to 60": 33}, "modes_that_carry_the_most_heat": [{"branch": 3, "at": "q = (0, 1/15, 0)", "equivalent_wavevectors": 2, "frequency_cm-1": 29, "speed_km_per_s": 5.2, "lifetime_ps": 24, "percent_of_heat": 4.5}, {"branch": 3, "at": "q = (1/7, 1/15, 0)", "equivalent_wavevectors": 4, "frequency_cm-1": 42, "speed_km_per_s": 4.8, "lifetime_ps": 8.9, "percent_of_heat": 3.0}, {"branch": 5, "at": "q = (1/7, 1/15, 1/3)", "equivalent_wavevectors": 8, "frequency_cm-1": 54, "speed_km_per_s": 4.4, "lifetime_ps": 5.3, "percent_of_heat": 2.8}, {"branch": 3, "at": "q = (1/7, 0, 0)", "equivalent_wavevectors": 2, "frequency_cm-1": 29, "speed_km_per_s": 4.4, "lifetime_ps": 15, "percent_of_heat": 2.6}, {"branch": 5, "at": "q = (1/7, 0, 1/3)", "equivalent_wavevectors": 4, "frequency_cm-1": 46, "speed_km_per_s": 4.3, "lifetime_ps": 8.4, "percent_of_heat": 2.5}, {"branch": 2, "at": "q = (1/7, 1/15, 1/3)", "equivalent_wavevectors": 8, "frequency_cm-1": 31, "speed_km_per_s": 2.7, "lifetime_ps": 11, "percent_of_heat": 2.2}, {"branch": 1, "at": "q = (1/7, 1/15, 0)", "equivalent_wavevectors": 4, "frequency_cm-1": 22, "speed_km_per_s": 2.6, "lifetime_ps": 20, "percent_of_heat": 1.9}, {"branch": 2, "at": "q = (0, 1/15, 0)", "equivalent_wavevectors": 2, "frequency_cm-1": 16, "speed_km_per_s": 2.9, "lifetime_ps": 28, "percent_of_heat": 1.6}], "heat_capacity_weighted_anharmonic_linewidth_percent_of_frequency": 4.4, "cubic_forces_at_classical_thermal_displacements_percent_of_harmonic": 22, "four_phonon_percent_of_heat_carrying_phonons_scattering": 8, "tunnelling_percent_of_conductivity": 18}, "structure": {"cell": {"a": 7.514, "b": 4.055, "c": 15.687}, "sites": [["Nd", "4c", 0.1444, 0.25, 0.2041], ["Nd", "4c", 0.2648, 0.25, 0.956], ["S", "4c", 0.0098, 0.25, 0.3911], ["S", "4c", 0.1466, 0.25, 0.7811], ["S", "4c", 0.374, 0.25, 0.5673]], "relaxed_in": "r²SCAN", "starting_structure": "a calculated one from the Materials Project"}, "ground_state": {"method": "r²SCAN", "program": "our DFT code", "energy_above_hull_meV_per_atom": 0, "magnetic_order_without_4f_moments": "none"}, "notes_on_the_results": {"notes": ["The conductivity would be 8% higher without four-phonon scattering, and unchanged in the relaxation-time approximation.", "Our own correction for the longest sound waves, which phono3py's mesh samples poorly, gives 11% of the conductivity.", "The grains' walls are taken to scatter every phonon. The conductivity in grains includes 0.26 W/(m K) of tunnelling, which was calculated again with the walls' scattering added to the modes' widths. The values by axis within one grain include tunnelling.", "Tunnelling isn't calculated again for the mean values without four-phonon scattering and with one isotope of each element, but is held at 0.26 W/(m K).", "By the fitted force constants, the lowest optical mode at Γ is 48 cm⁻¹, moving the atoms mostly along a, with 87% of its kinetic energy on Nd (77% on Nd1) and 13% on S (10% on S2); and the lowest mode of the waves that double the cell, at q = (0, 0, 1/2), is 28 cm⁻¹, moving the atoms mostly along b, with 76% of its kinetic energy on Nd (40% on Nd2 and 37% on Nd1) and 24% on S. Under 40 cm⁻¹ the fit can be off by tens of cm⁻¹, and can hide a weak instability. A mode can be low because its atoms are heavy, so these shares needn't show which atom is held most loosely.", "At 600 K its phonons are strongly damped. Heat then also shifts their frequencies, which is left out, and can change the value by a third or more.", "A separate calculation of its harmonic spectrum, by frozen waves, found no imaginary mode at its own wavevectors.", "The remaining notes are on the crystal's structure and ground state.", "Learned potentials relaxed some other structures of this formula and put them higher, and DFT didn't calculate them, so one may still be lower.", "At its size, the gap in r²SCAN is typically 20 to 40% too narrow, by our tests, and can be under half the real one."]}, "run_times": {"this_property": ["Drawing of randomly displaced supercells: 2 s on 4 vCPUs (Intel Xeon).", "Our DFT code, r²SCAN single point, 74 runs: from 9 s (60 atoms, 4 k-points) to 53 s (100 atoms, 2×2×2 k-mesh) on 16 vCPUs (AMD EPYC), summing to 24 min.", "Our DFT code, r²SCAN DFPT permittivity and Born charges with their ground state (20 atoms, 60 k-points, 240-point k-mesh for the field's response in a reduced basis): 4.9 min on 16 vCPUs (AMD EPYC).", "phono3py and FourPhonon, phonon Boltzmann transport with three-phonon scattering and randomly sampled four-phonon processes, after a fit of force constants to given forces (20 atoms, 315 three-phonon q-points): 3.3 min on 16 vCPUs (Intel Xeon).", "Together these used 8.6 vCPU-hours."]}}